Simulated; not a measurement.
{"formula": "Mn3As", "space_group": "Cmcm", "property": "magnetocrystalline anisotropy and orbital moments", "method": {"name": "r²SCAN with spin–orbit coupling, in the projected form, by second variation, summed by tetrahedra", "program": "dft", "known_error": "On 20 ferromagnetic metals in our tests, given their measured structures and orders, it had the measured easy direction for 16 and the anisotropy constant within a factor of two for 10, but another order can reverse its sign. r²SCAN has no unique form for spins that can tilt. On 60 random magnets with small cells, in the DFT code but with smearing, older PAW data and coarser k-meshes, the spin–orbit part in its multicollinear form, which we trust less, differed from the projected form's by a median of 21%, and had the other sign for 6. In the projected form, second variation came within 10% of self-consistent runs for 56 of the 58 of those that had both."}, "notes": ["The anisotropy is for 0 K, and includes the dipolar energy. We haven't tested the orbital moments against measurements.", "The remaining notes are on the crystal's structure and ground state.", "r²SCAN can give a metal moments that are too large, or that the real one lacks, and can choose the wrong order.", "r²SCAN's large moments on Mn made several metals' volumes over 5% too large in our tests."], "structure": {"cell": {"a": 3.846, "b": 16.518, "c": 3.851}, "sites": [["Mn", "4c", 0, 0.0562, 0.25], ["Mn", "4c", 0, 0.4448, 0.25], ["Mn", "4c", 0, 0.8149, 0.25], ["As", "4c", 0, 0.6613, 0.25]], "relaxed_in": "r²SCAN", "starting_structure": "a calculated one from the Materials Project"}, "values": {"anisotropy_constant_MJ_per_m3": 0.024, "anisotropy_energy_meV_per_magnetic_atom": 0.003, "easy_axis": "c", "hard_axis": "b", "direction_is_clear_of_the_k_point_error": false, "orbital_moments_μB": {"spins along c": {"Mn1": 0.011, "Mn2": 0.009, "Mn3": 0.013}, "spins along a": {"Mn1": 0.008, "Mn2": 0.01, "Mn3": 0.013}}}, "ground_state": {"method": "r²SCAN", "program": "dft", "energy_above_hull_meV_per_atom": 0, "magnetic_order": "antiferromagnetic"}, "notes_on_the_results": {"notes": ["In the calculated order, spins are opposed in all of the Mn2–Mn2 pairs at 2.65 Å and in all of the Mn1–Mn2 pairs at 2.66 Å. An element's sites are numbered as they come in the structure. The real crystal's pattern can be another.", "Spin–orbit coupling is added to the collinear state by second variation. In r²SCAN the spin moments within atomic spheres are Mn1 ±3.45, Mn2 ±3.46, Mn3 ±4.01, As ±0.04 μB.", "The easiest direction comes out as c. Spins along a cost 0.0030 meV per magnetic atom more, and along b, the hardest, 0.0604. The barrier between the first two is K = 0.024 MJ/m³, to within about 0.024 from the k-points and how they are summed. K is too near its error, so which direction is easier isn't settled.", "In meV per magnetic atom, the energy along a less that along c is made of +0.0044 from spin–orbit coupling in second variation with smearing, −0.0008 from removing the smearing and −0.0006 from the dipolar fields between the atoms (without a sample's shape). Half the change in each element's spin–orbit energy is Mn +0.0047, As −0.0003. That splits what two elements cause together equally between them, and would add up to the first part if second order were exact.", "Orbital moments are means over a site's atoms, projected on orthogonalised (Löwdin) atomic orbitals, in second variation, and positive where parallel to the atom's spin.", "The dipolar part is summed over the spin density of the run without spin–orbit coupling. It leaves out each atom's field on itself, taking an atom to be all the points that lie nearest to it.", "In its projected form, r²SCAN sees the spin density only along the direction that is being tested, so a tilt of the spins away from that direction has no exchange field.", "The finest k-mesh has 3,600 points. The directions' energies are summed on it by tetrahedra, which have no smearing but converge more slowly with the k-mesh. The density, the spin and orbital moments and the elements' shares have a Gaussian smearing of 0.1 eV. The PAW data and the cutoff, of 528 eV, are the defaults of the DFT code."]}, "run_times": {"this_property": ["r²SCAN single point (8 atoms, 450 k-points, spin-polarised): 51 s on 4 vCPUs (Intel Xeon).", "NumPy and SciPy, dipolar sum over the spin density: 4 s on 4 vCPUs (Intel Xeon).", "r²SCAN single point with force-theorem magnetic anisotropy, continued from the converged state (8 atoms, 450 k-points, 3,600-point k-mesh for the non-self-consistent bands, spin-polarised): 8.1 min on 4 vCPUs (Intel Xeon).", "Together these used 36 vCPU-minutes."]}}